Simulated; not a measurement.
{"formula": "CaTe2F10", "space_group": "C2/c", "property": "relaxed structure and formation energy", "method": {"name": "r²SCAN+rVV10", "program": "our DFT code", "known_error": "On layered crystals in our tests, it missed measured formation enthalpies by 0.08 eV per atom and volumes by 1.9% on average; but in 131 F-rich crystals, r²SCAN+rVV10, mostly without a U, made every volume smaller than the measured one, by 6% on average. Its competing phases and elements may have used any of our builds. Put on one zero, their energies agreed within 0.13 meV per atom in nine of ten, but about one magnetic run in fifty ended in another state."}, "notes": ["DFT took every step of the relaxation. No distortion of lower symmetry was looked for, except any that an order of spins or orbitals brings, so the crystal may be unstable against one.", "The values with spin–orbit coupling rest on a further run, with no atom moved. All the others leave it out. In our tests on six compounds, our DFT code and VASP differed by 0.01 eV per atom on average in the coupling's effect on the formation energy.", "The hull is built from a list of measured and predicted phases of these elements, in the same method. Most of those were relaxed by a learned potential and then loosely by DFT, which in a few left the potential's cell as it was.", "A label such as F1 counts that element's sites, in the structure's order.", "The formation energy is relative to fcc Ca, trigonal Te and F₂ molecules.", "Our list of phases has no other structure of this formula, so none was compared.", "The gap of a halide in r²SCAN+rVV10 is typically 25 to 35% too narrow, by our tests."], "caution": "Some of these results are doubtful; see the notes after them.", "values": {"formation_energy_eV_per_atom": -2.728, "energy_above_hull_meV_per_atom": 9, "cohesive_energy_eV_per_atom": 3.97, "band_gap_eV": 5.8, "gap_is_direct": false, "least_direct_gap_eV": 5.93, "density_g_per_cm3": 4.56, "volume_Å3_per_atom": 13.59, "magnetic_order": "none", "formation_energy_with_spin_orbit_eV_per_atom": -2.717, "band_gap_with_spin_orbit_eV": 5.7, "least_direct_gap_with_spin_orbit_eV": 5.84, "dimensions_of_bonding": 2, "is_polar": false, "nearest_neighbours_Å": {"Te–F": 1.92, "Ca–F": 2.28}, "neighbours": {"Ca": "8 F at 2.28 to 2.61 Å [2 more F at 2.93 Å]", "Te": "5 F at 1.92 to 2.09 Å", "F1 and F3": "1 Te at 1.92 to 1.98 Å and 1 Ca at 2.28 to 2.50 Å", "F2": "1 Te at 2.09 Å and 2 Ca at 2.38 and 2.61 Å", "F4 and F5": "1 Te at 1.92 to 1.97 Å"}, "lowest_mixture_of_other_formulas": [{"formula": "TeF4", "space_group": "P2_12_12_1", "share_of_atoms": 0.769, "formation_energy_eV_per_atom": -2.272, "structure_is_from": "the Materials Project"}, {"formula": "CaF2", "space_group": "Fm-3m", "share_of_atoms": 0.231, "formation_energy_eV_per_atom": -4.289, "structure_is_from": "the Materials Project"}], "energy_above_that_mixture_meV_per_atom": 9}, "structure": {"cell": {"a": 17.511, "b": 4.269, "c": 10.123, "beta": 111.02}, "sites": [["Ca", "4e", 0, 0.1287, 0.25], ["Te", "8f", 0.1538, 0.4985, 0.549], ["F", "8f", 0.0612, 0.227, 0.511], ["F", "8f", 0.0658, 0.3386, 0.8614], ["F", "8f", 0.0939, 0.3029, 0.1593], ["F", "8f", 0.1733, 0.167, 0.429], ["F", "8f", 0.1978, 0.2177, 0.706]], "relaxed_in": "r²SCAN+rVV10", "before_relaxation": {"source": "a calculated one from the Open Quantum Materials Database", "space_group": "C2/c", "cell": {"a": 16.134, "b": 4.443, "c": 9.388, "beta": 110.79}, "sites": [["Ca", "4e", 0, 0.0541, 0.25], ["Te", "8f", 0.1619, 0.4836, 0.5617], ["F", "8f", 0.0566, 0.2497, 0.5421], ["F", "8f", 0.0692, 0.3898, 0.8568], ["F", "8f", 0.1065, 0.2464, 0.1699], ["F", "8f", 0.1755, 0.0839, 0.4621], ["F", "8f", 0.2066, 0.2763, 0.7607]]}}, "notes_on_the_results": {"notes": ["The crystal's relaxation moved far from the starting structure.", "Through its 8 F, Ca shares edges with 2 Ca and 2 Te, and corners with 4 Te. Through its 5 F, Te shares an edge with 1 Ca, and corners with 2 Ca.", "The strongest bonds, judged by their lengths, form layers, and the shortest contact between those is F–F at 2.65 Å.", "Started from a learned potential's guess instead, DFT ends with 26 of the 26 atoms over 0.15 Å from the places that are given, by up to 1.03 Å for F, in a cell that is strained by up to 19%. That is 9 meV higher for all 26 atoms together, though on another k-mesh.", "No moments survive from a start with parallel spins.", "The band gap is indirect, from a point near k = (0, 0.4, 0) to a point near k = (0.33, 0, −0.23). The least direct gap lies at a point near k = (1, 0.35, 0). Here k is in the reciprocal axes of the conventional cell."]}, "run_times": {"relaxation_and_ground_state": ["The learned potential PET-MAD, first guess at the structure, which DFT may not use (26 atoms): 19 s on 4 vCPUs (AMD EPYC).", "Our DFT code, r²SCAN+rVV10 single point, 2 runs (26 atoms, 36 k-points, spin-polarised): 10 s each on 16 vCPUs (AMD EPYC).", "Our DFT code, r²SCAN+rVV10 single point (26 atoms, 24 k-points): 12 s on 4 vCPUs (AMD EPYC).", "Our DFT code, r²SCAN+rVV10 relaxation, 6 runs (26 atoms): from 10 s (24 k-points, 4 steps) to 28 s (36 k-points, 11 steps) on 16 vCPUs (AMD EPYC), summing to 1.7 min.", "Our DFT code, r²SCAN+rVV10 single point with band energies, 3 runs (26 atoms, 36 k-points): from 8 s (bands at 15 k-points) to 12 s (bands at 65 k-points) on 16 vCPUs (AMD EPYC), summing to 30 s.", "Our DFT code, r²SCAN+rVV10+SOC single point with band energies (26 atoms, 24 k-points, bands at 14 k-points): 18 s on 16 vCPUs (AMD EPYC).", "Together these used 47 vCPU-minutes."]}}